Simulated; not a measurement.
{"formula": "Ni7In3", "space_group": "C2/m", "property": "plasma frequency and Fermi velocity", "method": {"name": "r²SCAN", "program": "The DFT code and BoltzTraP2 26.3.1", "known_error": "In our tests on 28 metals, its plasma frequencies missed the measured ones by 13% in the median and were mostly too high, most of all in the magnets Fe and FeSn, at 1.7 and 2.6 times the measured."}, "notes": ["BoltzTraP2 interpolated the bands from 1662 irreducible k-points. The sums over the Fermi surface are at 300 K, without spin–orbit coupling. The plasma frequency is Drude's, unscreened. All electrons are taken to have one mean free path λ, which isn't calculated. Correlations that make electrons heavier are left out.", "These are the figures of the magnetic order that is given, and can change much with that order."], "caution": "The crystal's structure or ground state is in some doubt; see the notes after the results.", "structure": {"cell": {"a": 13.531, "b": 3.822, "c": 5.276, "beta": 105.69}, "sites": [["Ni", "2a", 0, 0, 0], ["Ni", "4i", 0.2003, 0, 0.6059], ["Ni", "4i", 0.4027, 0, 0.1878], ["Ni", "4i", 0.4007, 0, 0.6864], ["In", "2c", 0, 0, 0.5], ["In", "4i", 0.1942, 0, 0.1218]], "relaxed_in": "r²SCAN", "starting_structure": "a guess, made by putting other elements into a structure that a learned potential had relaxed, and scaling its cell"}, "values": {"plasma_frequency_eV": 2.6, "rms_fermi_velocity_1e5_m_per_s": 2.74, "resistivity_times_mean_free_path_1e-16_ohm_m2": 22.4, "lowest_plasma_frequency_eV": 2.14, "highest_plasma_frequency_eV": 2.94, "resistivity_times_mean_free_path_along_best_axis_1e-16_ohm_m2": 19.3, "resistivity_times_mean_free_path_along_worst_axis_1e-16_ohm_m2": 29.5}, "ground_state": {"method": "r²SCAN", "program": "dft", "energy_above_hull_meV_per_atom": 96, "magnetic_order": "antiferromagnetic", "kind_of_order_is_decided_in_this_method": false}, "notes_on_the_results": {"notes": ["The plasma frequency is 2.94 eV at 25° from [101], 2.66 along b and 2.14 at 24° from [10−1], with a root mean square of 2.60. On their own k-mesh, these sums have 0.45 states per eV and atom at the Fermi level.", "The resistivity times λ is 19.3 × 10⁻¹⁶ Ω m² at 24° from [101], 20.6 along b and 29.5 at 24° from [10−1], with a harmonic mean of 22.4.", "The remaining notes are on the crystal's structure and ground state.", "Another structure of this formula, one from the Materials Project in space group P-1, lies 39 meV per atom below the crystal.", "The magnetic order is undecided, since the lowest states are too close to rank with confidence. Only some starts reach its moments, and DFT often gives such a metal moments that the real one lacks, so this one's may not be real."]}, "run_times": {"this_property": ["r²SCAN single point with band energies, 18 runs (20 atoms, 400 k-points, spin-polarised): from 50 s (bands at 160 k-points) to 3.4 min (bands at 237 k-points) on 16 vCPUs, summing to 35 min.", "BoltzTraP2, band interpolation and Boltzmann transport, 4 runs (20 atoms, 30 bands): from 6 s (85 irreducible k-points) to 21 s (1,662 irreducible k-points) on 4 vCPUs (AMD EPYC), summing to 44 s.", "Together these used 9.3 vCPU-hours."]}}